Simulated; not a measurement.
{"formula": "CdZn2S3", "space_group": "Cc", "property": "spontaneous polarisation and its reversal", "method": {"name": "r²SCAN, by the Berry phase along a path from a relaxed non-polar structure, at 0 K", "program": "The DFT code, with our own scripts for that structure, the path, the branch and the barrier", "known_error": "The error of these figures isn't known, since our tests against measurement counted no such run."}, "notes": ["Of six far references that were found, DFT was given only the two that a learned potential, PET-OMat, chose after relaxing each itself. No value here is the potential's.", "References were sought only in the crystal's primitive cell. An antipolar order that needs a larger cell wasn't tried, and could lie far lower, even below the crystal.", "The search can miss a real ferroelectric, as in our tests it did NaNO₂, which reverses by turning its groups.", "The remaining notes are on the crystal's structure and ground state.", "The gap in r²SCAN is typically 20 to 30% too narrow, by our tests."], "caution": "Some of these results are doubtful; see the notes after them.", "values": {"spontaneous_polarisation_μC_per_cm2": null, "switching_barrier_upper_bound_meV_per_atom": null, "polar_well_depth_upper_bound_meV_per_atom": null, "ideal_switching_field_upper_bound_MV_per_cm": null}, "structure": {"cell": {"a": 6.787, "b": 11.804, "c": 6.76, "beta": 109.08}, "sites": [["Cd", "4a", 0, 0.0869, 0], ["Zn", "4a", 0.0004, 0.417, 0.0028], ["Zn", "4a", 0.0017, 0.2547, 0.5038], ["S", "4a", 0.1053, 0.4185, 0.3696], ["S", "4a", 0.1357, 0.2625, 0.8717], ["S", "4a", 0.1386, 0.0947, 0.3946]], "relaxed_in": "r²SCAN", "starting_structure": "a calculated one from the Alexandria database"}, "ground_state": {"method": "r²SCAN", "program": "dft", "energy_above_hull_meV_per_atom": 10, "magnetic_order": "none"}, "notes_on_the_results": {"notes": ["This run failed a check, so its figures are only in these notes, as calculated, and aren't given as values. The route that was found is so long and so high that it says little of the crystal's own polarisation.", "The polarisation came out as 60.5 μC/cm², along [−1 0 −0.34]. The polarisation is the change from the reference, a non-polar structure halfway to the reversed crystal, on the one branch that the Berry phase follows over 10 points of a path from there to the crystal, which are interpolated and not relaxed. It is the charge that this route carries, and one that moves other atoms, or turns whole molecules, can give another size or the opposite sign.", "Relaxed with its symmetry held, the reference has space group C2/c, and came out 345 meV per atom above the crystal.", "With its own axes and origin, it has a = 6.763 Å, b = 11.894 Å, c = 6.901 Å and beta = 116.56°, with Cd at 4e (0, 0.2119, 0.25), Zn at 8f (0.1912, 0.4294, 0.0006), S at 4e (0, 0.0126, 0.25), S at 4e (0, 0.4139, 0.25) and S at 4e (0, 0.7043, 0.25).", "From the reference to the crystal, the crystal's sites move along the polarisation by Cd +0.80, Zn1 +0.44, Zn2 +1.19, S1 +0.14, S2 −0.06 and S3 −0.08 Å, measured from the mean of the S atoms. The largest shift in any direction is 1.48 Å, of Cd.", "Barrier to reversal: 345 meV per atom, since the reference is the top of the path. Another route could be easier.", "Ideal switching field: 134 MV/cm, from the path's steepest slope of the energy against the polarisation, with the whole crystal turning over at once. That is 3.1 times the path's mean slope, against 1.5 in a simple double well. Much of it may therefore arise because the points between the ends aren't relaxed. Real crystals switch at far lower fields, by moving the walls between domains, if they don't break down first.", "The path has a gap at every point that was calculated, and the reference's is 1.16 eV.", "Another reference, in space group P-1, lies 182 meV per atom above the crystal, so the polar well is at most that deep. Its unrelaxed path's barrier is 355 meV per atom. By that route the polarisation would be 64.0 μC/cm² along −c, since other atoms end in other places, and so more or less charge is carried across the crystal.", "The search found only far references, which take a large shear, or a shift of over 1.2 Å for some atom or 0.56 Å as a root mean square. A real crystal may well not switch by so long a route.", "A path with a barrier of over 300 meV per atom doesn't show that a field could reverse the crystal."]}, "run_times": {"this_property": ["The learned potential PET-OMat, screening of polarisation-switching paths (12 atoms, 6 paths): 40 s on 4 vCPUs (AMD EPYC).", "r²SCAN relaxation, 2 runs (12 atoms): 19 s (36 k-points, 11 steps) and 24 s (40 k-points, 6 steps) on 4 vCPUs (AMD EPYC).", "r²SCAN relaxation, 2 runs (12 atoms, 48 k-points): 7 s (2 steps) and 19 s (13 steps) on 16 vCPUs (AMD EPYC).", "r²SCAN single point (12 atoms, 192 k-points): 25 s on 4 vCPUs (AMD EPYC).", "r²SCAN single point (12 atoms, 180 k-points): 12 s on 16 vCPUs (AMD EPYC).", "r²SCAN single point with band energies, 3 runs (12 atoms): from 7 s (40 k-points, bands at 68 k-points) to 11 s (48 k-points, bands at 155 k-points) on 16 vCPUs (AMD EPYC), summing to 27 s.", "r²SCAN single point with band energies, 2 runs (12 atoms): 11 s (40 k-points, bands at 11 k-points) and 23 s (48 k-points, bands at 30 k-points) on 4 vCPUs (AMD EPYC).", "r²SCAN single point with Berry-phase polarisation, 19 runs (12 atoms): from 10 s (6×6×6 k-mesh) to 23 s (180 k-points) on 16 vCPUs (AMD EPYC), summing to 4.6 min.", "r²SCAN single point with Berry-phase polarisation (12 atoms, 180 k-points): 31 s on 4 vCPUs (AMD EPYC).", "Together these used 1.7 vCPU-hours."]}}